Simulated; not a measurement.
{"formula": "BaAu2As2", "space_group": "C2/m", "property": "optical response and colour of a metal", "method": {"name": "r²SCAN", "program": "dft", "known_error": "In our tests on 21 metals, its reflectance near 633 nm missed the measured one by 4 percentage points in the median, but by 19 to 28 in copper, TiN and AuAl₂, and in an earlier test by 38 in VN."}, "notes": ["The spectrum is that of independent particles, without local fields or spin–orbit coupling. The free electrons' damping isn't calculated, but taken as 0.1 eV. The transitions between bands are smeared by 0.1 eV, and their lifetimes, which would smooth peaks and dips, are left out.", "A reflectance is a flat surface's at normal incidence, and the colour is that of its mirror reflection in daylight. They and ε are means over polarisations. The film is free-standing and has that mean ε, and the sunlight is AM1.5G. The sphere is far smaller than the wavelength, and a value for a range is a mean over photon energy. The dip is the lowest clear local minimum from 390 to 750 nm, and its place is only rough.", "r²SCAN puts the filled d bands of Au too high, so any transitions from them begin too low, in a true metal by some tenths of an eV.", "The lowest plasmon is taken as the first energy at which ε₁ rises through zero with an ε₂ under 2, or under 5 if that zero is sharp. The strongest peak of energy loss can lie far higher. Over 8 eV ε₁ often grazes zero, so the plasmon can be many eV wide, and another zero could have counted. Its energy hasn't been tested against measurement."], "caution": "The crystal's structure or ground state is in some doubt; see the notes after the results.", "structure": {"cell": {"a": 6.794, "b": 6.753, "c": 10.809, "beta": 100.22}, "sites": [["Ba", "4i", 0.1708, 0, 0.2534], ["Au", "4e", 0.25, 0.25, 0], ["Au", "4i", 0.2695, 0, 0.6079], ["As", "4h", 0, 0.2604, 0.5], ["As", "4i", 0.3544, 0, 0.8528]], "relaxed_in": "r²SCAN", "starting_structure": "a calculated one from the Alexandria database"}, "values": {"unscreened_plasma_energy_of_free_electrons_eV": 3.24, "least_unscreened_plasma_energy_over_polarisations_eV": 2.6, "polarisation_of_plasmon_and_onset": "in the direction in which the crystal conducts best", "lowest_plasmon_eV": 11.13, "interband_onset_eV": null, "reflectance_percent": {"450 nm": 41, "550 nm": 39, "633 nm": 36, "650 nm": 36}, "permittivity_at_633_nm": {"ε1": 6.9, "ε2": 9.7}, "dip_in_reflectance": {"wavelength_nm": 720, "reflectance_percent": 34}, "interband_ε2": {"0.5 eV": 58, "0.75 eV": 31, "1 eV": 14, "1.25 eV": 11, "1.5 eV": 7.7, "2 eV": 9.9, "3 eV": 14, "5 eV": 6.6}, "colour_CIELAB": {"L*": 68, "a*": 0, "b*": -3, "C*": 3}, "sunlight_absorbed_by_an_opaque_piece_percent": 53, "daylight_through_a_10_nm_film_percent": 37, "width_of_hyperbolic_range_eV": 0.0, "absorption_of_a_small_sphere_in_water_um2_per_um3": {"400 to 700 nm": 14, "700 to 1350 nm": 11}, "mean_interband_ε2_from_800_to_2500_nm": 22}, "ground_state": {"method": "r²SCAN", "program": "dft", "energy_above_hull_meV_per_atom": 74, "magnetic_order": "none"}, "notes_on_the_results": {"notes": ["The free electrons' plasma energy is 3.24 eV (3.9 perpendicular to the bc plane, 3.0 along b and 2.6 along c). The plasmon is given for light polarised in the direction in which the crystal conducts best. That polarisation's ε₁ first rises through zero at 1.57 eV, but with an ε₂ of 8.1 that is too damped to count as a plasmon. The lowest zero that is sharp, or has little loss, is the plasmon at 11.13 eV.", "Up to 8 eV, the mean ε₂ of the transitions between bands has a local peak of 14 at 3.1 eV. For light polarised in the direction in which the crystal conducts best, the ε₂ of the transitions between bands is already over 1 at 0.3 eV, the lowest energy that is looked at, so no onset is given. A clear window, in which it stays under 1 just above the plasmon, is looked for only where the plasmon lies under 5 eV.", "At 633 nm, depending on the polarisation, the reflectance runs from 35 to 38%, a contrast of 3 points.", "Between 0.5 and 5 eV, a small sphere of it in water absorbs with its most prominent peak at 1.52 eV, where its cross-section for each volume is 15 μm² per μm³ and ε is −1.9 + 8.2i for the polarisation that absorbs most. By 5 eV that cross-section has risen further, to 69. The sphere's plasmon needs ε₁ near −3.5 and a small ε₂.", "From 3.04 eV to 5.25 eV, ε₁ is negative for one polarisation and positive for another, and that is the widest of several such stretches. But to count as hyperbolic it has to be larger in size than ε₂ in both, and no such range is 0.05 eV wide. Within that stretch it comes nearest at 4.44 eV, where ε is −2.3 + 8.4i along b and 1.2 + 6.9i at 39° from a.", "The remaining notes are on the crystal's structure and ground state.", "Another structure of this formula, one built by analogy in space group P2_1/m, lies 19 meV per atom below the crystal."]}, "run_times": {"this_property": ["r²SCAN single point with independent-particle optics (10 atoms, 288 k-points, 158 bands, k·p interpolation between the k-points): 45 s on 16 vCPUs (Intel Xeon)."]}}